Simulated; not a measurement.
{"formula": "Sr3CaCu4O8", "space_group": "Pmmm", "property": "shifts of the vibrations at Γ with pressure", "method": {"name": "harmonic modes at Γ, from force constants by displacements in r²SCAN, in cells with 1% less and more volume, with the shape and atoms relaxed, in the same magnetic order", "program": "The DFT code, with our own scripts for the modes and their slopes", "known_error": "We haven't tested a magnet's slopes against measurement, but in 14 insulators without moments, half of 62 measured slopes, all under 10 cm⁻¹ per GPa, were met within 0.4."}, "notes": ["A Grüneisen parameter is −d ln ν/d ln V, and a slope is that times the frequency over the bulk modulus, both at zero pressure and 0 K.", "A line whose frequency is imaginary or zero is given no shift.", "In our tests, two codes' Grüneisen parameters differed by up to 0.15 for lines above 170 cm⁻¹, and mostly by up to 0.4 for those from 90 to 150, and none under 90 was compared. For a line near 90 cm⁻¹ that pressure softens fast, they were −5.9 and −4.4.", "Polar modes are taken at their transverse frequencies.", "A negative frequency is an imaginary one.", "The remaining notes are on the crystal's structure and ground state.", "r²SCAN can choose the wrong magnetic order, or give one to a crystal that really has none."], "caution": "Some of these results are doubtful; see the notes after them.", "values": {"highest_mode_slope_cm-1_per_GPa": null, "highest_mode_gruneisen_parameter": null, "least_gruneisen_parameter_of_modes_from_50_cm-1": null, "modes": [{"frequency_cm-1": -79, "symmetry": "B3u", "allowed_in": "infrared", "gruneisen_parameter": null, "slope_cm-1_per_GPa": null, "kinetic_energy_and_motion": "O 95%"}, {"frequency_cm-1": 58, "symmetry": "B2g", "allowed_in": "Raman", "gruneisen_parameter": null, "slope_cm-1_per_GPa": null, "kinetic_energy_and_motion": "Sr 52%, Cu 30%, O 18%"}, {"frequency_cm-1": 70, "symmetry": "B3u", "allowed_in": "infrared", "gruneisen_parameter": null, "slope_cm-1_per_GPa": null, "kinetic_energy_and_motion": "Sr 36%, Cu 29%, Ca 18%"}, {"frequency_cm-1": 89, "symmetry": "B3g", "allowed_in": "Raman", "gruneisen_parameter": null, "slope_cm-1_per_GPa": null, "kinetic_energy_and_motion": "Sr 65%, Cu 23%"}, {"frequency_cm-1": 94, "symmetry": "B2u", "allowed_in": "infrared", "gruneisen_parameter": null, "slope_cm-1_per_GPa": null, "kinetic_energy_and_motion": "Sr 42%, Cu 30%"}, {"frequency_cm-1": 105, "symmetry": "B3u", "allowed_in": "infrared", "gruneisen_parameter": null, "slope_cm-1_per_GPa": null, "kinetic_energy_and_motion": "Sr 50%, Ca 36%"}, {"frequency_cm-1": 134, "symmetry": "B2u", "allowed_in": "infrared", "gruneisen_parameter": null, "slope_cm-1_per_GPa": null, "kinetic_energy_and_motion": "Sr 64%, Ca 27%"}, {"frequency_cm-1": 135, "symmetry": "Ag", "allowed_in": "Raman", "gruneisen_parameter": null, "slope_cm-1_per_GPa": null, "kinetic_energy_and_motion": "Sr 73%, Cu 17%"}, {"frequency_cm-1": 137, "symmetry": "B2g", "allowed_in": "Raman", "gruneisen_parameter": null, "slope_cm-1_per_GPa": null, "kinetic_energy_and_motion": "Cu 76%, O 19%"}, {"frequency_cm-1": 144, "symmetry": "B1u", "allowed_in": "infrared", "gruneisen_parameter": null, "slope_cm-1_per_GPa": null, "kinetic_energy_and_motion": "Sr 47%, Cu 28%"}, {"frequency_cm-1": 151, "symmetry": "B3u", "allowed_in": "infrared", "gruneisen_parameter": null, "slope_cm-1_per_GPa": null, "kinetic_energy_and_motion": "Cu 43%, Ca 34%"}, {"frequency_cm-1": 153, "symmetry": "B2g", "allowed_in": "Raman", "gruneisen_parameter": null, "slope_cm-1_per_GPa": null, "kinetic_energy_and_motion": "Cu 60%, Sr 32%"}, {"frequency_cm-1": 159, "symmetry": "B3u", "allowed_in": "infrared", "gruneisen_parameter": null, "slope_cm-1_per_GPa": null, "kinetic_energy_and_motion": "Cu 52%, Sr 42%"}, {"frequency_cm-1": 183, "symmetry": "B2u", "allowed_in": "infrared", "gruneisen_parameter": null, "slope_cm-1_per_GPa": null, "kinetic_energy_and_motion": "Ca 50%, Cu 29%"}, {"frequency_cm-1": 184, "symmetry": "B1u", "allowed_in": "infrared", "gruneisen_parameter": null, "slope_cm-1_per_GPa": null, "kinetic_energy_and_motion": "Sr 64%, Cu 29%"}, {"frequency_cm-1": 186, "symmetry": "B3g", "allowed_in": "Raman", "gruneisen_parameter": null, "slope_cm-1_per_GPa": null, "kinetic_energy_and_motion": "Cu 72%, Sr 17%"}, {"frequency_cm-1": 187, "symmetry": "B2u", "allowed_in": "infrared", "gruneisen_parameter": null, "slope_cm-1_per_GPa": null, "kinetic_energy_and_motion": "Cu 47%, Sr 44%"}, {"frequency_cm-1": 189, "symmetry": "B3g", "allowed_in": "Raman", "gruneisen_parameter": null, "slope_cm-1_per_GPa": null, "kinetic_energy_and_motion": "Cu 75%"}, {"frequency_cm-1": 202, "symmetry": "B3u", "allowed_in": "infrared", "gruneisen_parameter": null, "slope_cm-1_per_GPa": null, "kinetic_energy_and_motion": "O 93%"}, {"frequency_cm-1": 205, "symmetry": "B1u", "allowed_in": "infrared", "gruneisen_parameter": null, "slope_cm-1_per_GPa": null, "kinetic_energy_and_motion": "Sr 45%, Cu 37%"}, {"frequency_cm-1": 207, "symmetry": "B2g", "allowed_in": "Raman", "gruneisen_parameter": null, "slope_cm-1_per_GPa": null, "kinetic_energy_and_motion": "O 91%"}, {"frequency_cm-1": 217, "symmetry": "B3u", "allowed_in": "infrared", "gruneisen_parameter": null, "slope_cm-1_per_GPa": null, "kinetic_energy_and_motion": "O 88%"}, {"frequency_cm-1": 222, "symmetry": "Ag", "allowed_in": "Raman", "gruneisen_parameter": null, "slope_cm-1_per_GPa": null, "kinetic_energy_and_motion": "Cu 67%, Sr 25%"}, {"frequency_cm-1": 246, "symmetry": "B1u", "allowed_in": "infrared", "gruneisen_parameter": null, "slope_cm-1_per_GPa": null, "kinetic_energy_and_motion": "Ca 69%, Cu 26%"}, {"frequency_cm-1": 255, "symmetry": "B2g", "allowed_in": "Raman", "gruneisen_parameter": null, "slope_cm-1_per_GPa": null, "kinetic_energy_and_motion": "O 80%, Cu 18%"}, {"frequency_cm-1": 256, "symmetry": "B3u", "allowed_in": "infrared", "gruneisen_parameter": null, "slope_cm-1_per_GPa": null, "kinetic_energy_and_motion": "O 79%, Cu 17%"}, {"frequency_cm-1": 266, "symmetry": "Ag", "allowed_in": "Raman", "gruneisen_parameter": null, "slope_cm-1_per_GPa": null, "kinetic_energy_and_motion": "Cu 88%"}, {"frequency_cm-1": 276, "symmetry": "B2g", "allowed_in": "Raman", "gruneisen_parameter": null, "slope_cm-1_per_GPa": null, "kinetic_energy_and_motion": "O 84%"}, {"frequency_cm-1": 283, "symmetry": "B3u", "allowed_in": "infrared", "gruneisen_parameter": null, "slope_cm-1_per_GPa": null, "kinetic_energy_and_motion": "O 82%"}, {"frequency_cm-1": 294, "symmetry": "B2u", "allowed_in": "infrared", "gruneisen_parameter": null, "slope_cm-1_per_GPa": null, "kinetic_energy_and_motion": "O 81%, Cu 18%"}, {"frequency_cm-1": 340, "symmetry": "B1u", "allowed_in": "infrared", "gruneisen_parameter": null, "slope_cm-1_per_GPa": null, "kinetic_energy_and_motion": "O 85%"}, {"frequency_cm-1": 344, "symmetry": "B2u", "allowed_in": "infrared", "gruneisen_parameter": null, "slope_cm-1_per_GPa": null, "kinetic_energy_and_motion": "O 94%"}, {"frequency_cm-1": 344, "symmetry": "B3g", "allowed_in": "Raman", "gruneisen_parameter": null, "slope_cm-1_per_GPa": null, "kinetic_energy_and_motion": "O 90%"}, {"frequency_cm-1": 350, "symmetry": "B2u", "allowed_in": "infrared", "gruneisen_parameter": null, "slope_cm-1_per_GPa": null, "kinetic_energy_and_motion": "O 88%"}, {"frequency_cm-1": 400, "symmetry": "Ag", "allowed_in": "Raman", "gruneisen_parameter": null, "slope_cm-1_per_GPa": null, "kinetic_energy_and_motion": "O 90%"}, {"frequency_cm-1": 405, "symmetry": "B1u", "allowed_in": "infrared", "gruneisen_parameter": null, "slope_cm-1_per_GPa": null, "kinetic_energy_and_motion": "O 91%"}, {"frequency_cm-1": 426, "symmetry": "Ag", "allowed_in": "Raman", "gruneisen_parameter": null, "slope_cm-1_per_GPa": null, "kinetic_energy_and_motion": "O 90%"}, {"frequency_cm-1": 484, "symmetry": "B1u", "allowed_in": "infrared", "gruneisen_parameter": null, "slope_cm-1_per_GPa": null, "kinetic_energy_and_motion": "O 97%; stretches Cu–O"}, {"frequency_cm-1": 505, "symmetry": "B3g", "allowed_in": "Raman", "gruneisen_parameter": null, "slope_cm-1_per_GPa": null, "kinetic_energy_and_motion": "O 88%; stretches Cu–O"}, {"frequency_cm-1": 510, "symmetry": "B1u", "allowed_in": "infrared", "gruneisen_parameter": null, "slope_cm-1_per_GPa": null, "kinetic_energy_and_motion": "O 89%; stretches Cu–O"}, {"frequency_cm-1": 515, "symmetry": "B3g", "allowed_in": "Raman", "gruneisen_parameter": null, "slope_cm-1_per_GPa": null, "kinetic_energy_and_motion": "O 89%; stretches Cu–O"}, {"frequency_cm-1": 517, "symmetry": "B2u", "allowed_in": "infrared", "gruneisen_parameter": null, "slope_cm-1_per_GPa": null, "kinetic_energy_and_motion": "O 88%; stretches Cu–O"}, {"frequency_cm-1": 525, "symmetry": "Ag", "allowed_in": "Raman", "gruneisen_parameter": null, "slope_cm-1_per_GPa": null, "kinetic_energy_and_motion": "O 88%; stretches Cu–O"}, {"frequency_cm-1": 532, "symmetry": "B2u", "allowed_in": "infrared", "gruneisen_parameter": null, "slope_cm-1_per_GPa": null, "kinetic_energy_and_motion": "O 89%; stretches Cu–O"}, {"frequency_cm-1": 610, "symmetry": "B1u", "allowed_in": "infrared", "gruneisen_parameter": null, "slope_cm-1_per_GPa": null, "kinetic_energy_and_motion": "O 90%; stretches Cu–O"}], "bulk_modulus_GPa": 120, "percent_change_of_axes_for_1_percent_of_volume": {"a": 0.54, "b": 0.23, "c": 0.23}}, "structure": {"cell": {"a": 3.372, "b": 3.901, "c": 15.558}, "sites": [["Sr", "1a", 0, 0, 0], ["Sr", "2q", 0, 0, 0.2527], ["Ca", "1c", 0, 0, 0.5], ["Cu", "2t", 0.5, 0.5, 0.1262], ["Cu", "2t", 0.5, 0.5, 0.3777], ["O", "1f", 0.5, 0.5, 0], ["O", "1h", 0.5, 0.5, 0.5], ["O", "2s", 0.5, 0, 0.1266], ["O", "2s", 0.5, 0, 0.3818], ["O", "2t", 0.5, 0.5, 0.2524]], "relaxed_in": "r²SCAN", "starting_structure": "a calculated one from the Materials Project"}, "ground_state": {"method": "r²SCAN", "program": "dft", "energy_above_hull_meV_per_atom": 17, "magnetic_order": "antiferromagnetic"}, "notes_on_the_results": {"notes": ["In frozen waves, with the same functional and other k-points, the mode nearest to the one at 484 cm⁻¹ lies at 505, so that frequency is doubtful.", "An imaginary frequency means that in r²SCAN the crystal would distort along that vibration. Moving the atoms along the vibration at 79i cm⁻¹ would lower the space group to Pmm2.", "No shift counts as a value, since the structure is unstable as calculated.", "Its harmonic spectrum, by frozen waves, has a mode of 77i cm⁻¹ at Γ, so the crystal may distort at 0 K, and all of this is for the undistorted structure.", "The remaining notes are on the crystal's structure and ground state.", "Without a U, the gap in r²SCAN of a compound with moments on an open d shell can be several times too narrow."]}, "run_times": {"this_property": ["r²SCAN relaxation in a fixed cell, 6 runs (32 atoms, 96 k-points, spin-polarised): from 24 s (2 steps) to 43 s (4 steps) on 16 vCPUs (AMD EPYC), summing to 3.0 min.", "r²SCAN finite-difference Γ-point phonons with their ground state, 3 runs (32 atoms, 50 k-points, spin-polarised): 10 to 13 min each on 16 vCPUs (Intel Xeon), summing to 36 min.", "Together these used 10 vCPU-hours."]}}